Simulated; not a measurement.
{"formula": "SrCoNiAs2", "space_group": "I-4m2", "property": "magnetocrystalline anisotropy and orbital moments", "method": {"name": "r²SCAN with spin–orbit coupling, in the projected form, by second variation, summed by tetrahedra", "program": "dft", "known_error": "On 20 ferromagnetic metals in our tests, given their measured structures and orders, it had the measured easy direction for 16 and the anisotropy constant within a factor of two for 10, but another order can reverse its sign. r²SCAN has no unique form for spins that can tilt. On 60 random magnets with small cells, in the DFT code but with smearing, older PAW data and coarser k-meshes, the spin–orbit part in its multicollinear form, which we trust less, differed from the projected form's by a median of 21%, and had the other sign for 6. In the projected form, second variation came within 10% of self-consistent runs for 56 of the 58 of those that had both."}, "notes": ["The anisotropy is for 0 K, and includes the dipolar energy. We haven't tested the orbital moments against measurements.", "The remaining notes are on the crystal's structure and ground state.", "r²SCAN can give a metal moments that are too large, or that the real one lacks, and can choose the wrong order."], "caution": "The crystal's structure or ground state is in some doubt; see the notes after the results.", "values": {"anisotropy_constant_MJ_per_m3": -0.31, "anisotropy_energy_meV_per_magnetic_atom": -0.18, "easy_plane_at_right_angles_to": "c", "direction_is_clear_of_the_k_point_error": true, "field_that_turns_it_out_of_the_plane_T": 3.4, "spin_magnetisation_T": 0.23, "orbital_moments_μB": {"spins along c": {"Co": 0.06, "Ni": 0.019}, "spins along a": {"Co": 0.067, "Ni": 0.007}}}, "structure": {"cell": {"a": 3.988, "c": 11.492}, "sites": [["Sr", "2a", 0, 0, 0], ["Co", "2c", 0, 0.5, 0.25], ["Ni", "2d", 0, 0.5, 0.75], ["As", "4e", 0, 0, 0.3569]], "relaxed_in": "r²SCAN", "starting_structure": "a calculated one from the Alexandria database"}, "ground_state": {"method": "r²SCAN", "program": "dft", "energy_above_hull_meV_per_atom": 0, "magnetic_order": "ferromagnetic", "kind_of_order_is_decided_in_this_method": false}, "notes_on_the_results": {"notes": ["Spin–orbit coupling is added to the collinear state by second variation. In r²SCAN the spin moments within atomic spheres are Co 1.38, Ni 0.30 μB. The magnetic atoms are taken to be those of Co.", "The spins lie in the plane at right angles to c. Along c they cost 0.175 meV per magnetic atom more, so K = −0.307 MJ/m³, to within about 0.009 from the k-points and how they are summed.", "In meV per magnetic atom, the energy along a less that along c is made of −0.157 from spin–orbit coupling in second variation with smearing, −0.010 from removing the smearing and −0.007 from the dipolar fields between the atoms (without a sample's shape). Half the change in each element's spin–orbit energy is Sr −0.007, Co −0.106, Ni −0.069, As +0.027. That splits what two elements cause together equally between them, and would add up to the first part if second order were exact.", "Orbital moments are means over a site's atoms, projected on orthogonalised (Löwdin) atomic orbitals, in second variation, and positive where parallel to the atom's spin.", "As a magnet it has no easy axis, and so no magnetic hardness.", "The dipolar part is summed over the spin density of the run without spin–orbit coupling. It leaves out each atom's field on itself, taking an atom to be all the points that lie nearest to it.", "In its projected form, r²SCAN sees the spin density only along the direction that is being tested, so a tilt of the spins away from that direction has no exchange field.", "The finest k-mesh has 4,096 points. The directions' energies are summed on it by tetrahedra, which have no smearing but converge more slowly with the k-mesh. The density, the spin and orbital moments and the elements' shares have a Gaussian smearing of 0.1 eV. The PAW data and the cutoff, of 561 eV, are the defaults of the DFT code.", "The remaining notes are on the crystal's structure and ground state.", "The magnetic order is undecided, since the lowest states are too close to rank with confidence."]}, "run_times": {"this_property": ["r²SCAN single point (5 atoms, 512 k-points, spin-polarised): 38 s on 4 vCPUs (Intel Xeon).", "NumPy and SciPy, dipolar sum over the spin density: 4 s on 4 vCPUs (Intel Xeon).", "r²SCAN single point with force-theorem magnetic anisotropy, continued from the converged state, 2 runs (5 atoms, 512 k-points, spin-polarised): 1.7 min and 4.4 min (4,096-point k-mesh for the non-self-consistent bands) on 4 vCPUs (Intel Xeon).", "Together these used 27 vCPU-minutes."]}}